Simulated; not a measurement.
{"material": "amorphous SiO₂/largely crystalline HfO₂ with an oxide layer of 50% Dy and 50% W", "family": "dipole layers between amorphous silica and largely crystalline hafnia", "design": {"dopant": "Dy", "codopant": "W", "share": 50}, "added_cations_1e14_per_cm2": {"Dy": 3.63, "W": 3.63}, "method": "Learned potentials made this structure. NEP89 quenched the two films, and PET-MAD relaxed them, and then, with every mass set to 25 u, melted the middle of the stack at 5000 K, held it at 3200 K for 4.5 ps, cooled it to 1400 K in 9 ps and then to 100 K, and relaxed it. r²SCAN in our DFT code at 500 eV (PAW, Γ point, dipole correction) then relaxed it for up to 12 steps, towards 0.12 eV/Å. Atoms tagged 0 stayed where the potentials put them, and those tagged 2 moved as one body. The undoped stacks' and crystalline oxides' values were calculated beforehand in our DFT code, with the same PAW files. A threshold shift is the vacuum step of a blank, which is the same stack with a layer of HfO₂, less this stack's. The learned potential is poor for open 4f shells, so it melted Y in place of Dy, and only the DFT relaxation tells the two apart. There Dy is trivalent, with its 4f electrons held in the core, so their levels are left out of the gap.", "check_against_measurements": "This method missed its check: for six elements, differences between mean shifts were 0.32 V off, where 0.25 was allowed and predicting no change gives 0.44. That supports a large change's direction, and not its size. The other quantities are unchecked. Measured with Dy alone, in other stacks: about −0.25 V from a 1 nm cap, of which an unknown share reached the interface (Van Elshocht et al., Journal of Vacuum Science and Technology B 27, 209, 2009). No measured shift was compared for W.", "limits": "There is no silicon channel, gate metal or fixed charge, and the layer was put at the interface by hand. The potentials have no explicit long-range electrostatics. PET-MAD's energies favour large dipoles more than r²SCAN's do, so it probably exaggerates differences between layers. The slab's free faces can set its gap. The melt's height is fixed by an assumed volume for each oxide, which the added thickness mostly repeats.", "note": "This is one small glass. Its step scatters from glass to glass by 0.6 to 1.2 V, depending on the layer, so only the mean of many is a prediction. A state's shares are as our DFT code divides it among the atoms, and another division would give other shares.", "caution": "Some of these results are doubtful; see the notes after them.", "zero_of_the_shifts": "The blank only adds HfO₂ to HfO₂, which should shift nothing, yet its vacuum step lies 0.26 ± 0.05 V from that of the stack with no layer, for an unknown cause. So the zero of these shifts is unsure by about that much, and those from the blank were mostly more negative than the measured ones.", "threshold_shift_of_all_cells_V": {"mean": -0.297, "standard_error": 0.073, "cells": 128, "mean_from_the_stack_with_no_layer": -0.032}, "r2SCAN": {"vacuum_step_hafnia_less_silica_eV": -1.045, "slab_gap_eV": 3.395, "highest_filled_state_shares": {"O": 0.95, "Si": 0.0, "Hf": 0.03, "W": 0.0, "Dy": 0.02}, "lowest_empty_state_shares": {"O": 0.4, "Si": 0.0, "Hf": 0.03, "W": 0.54, "Dy": 0.04}, "threshold_shift_V": -0.547, "largest_force_left_eV_per_angstrom": 0.093, "dopants": {"Dy": {"effective_coordination_number": 5.41, "oxygen_bond_angstrom": 2.244, "share_of_its_oxygens_on_Si": 0.09, "share_of_its_oxygens_on_Hf": 0.59}, "W": {"effective_coordination_number": 4.32, "oxygen_bond_angstrom": 1.828, "share_of_its_oxygens_on_Si": 0.05, "share_of_its_oxygens_on_Hf": 0.47}}, "Si_O_Si_bridges": 47, "oxygens_on_one_Si": 2, "O_O_bonds": 0}, "structure_from_the_learned_potentials": {"cell_angstrom": [10.5, 10.5, 30.0], "elements": "O O O Si O Si O Si O O O Si Si O Si O Si O O Si O O O Si Si O O O Si Si O Si O Si O Si O Si O Si O O Si O Si O O O O Si O O O O O O O O O O Si O Si O Si O O O O O Si O O O O O Hf O Hf Hf Hf Hf O O O O Hf O O Hf O O Hf O O Hf O O Hf O O O Hf O O O O Hf O Hf Hf O O O Hf O Hf O Hf O Hf O O Hf O O O O O O O O O O Hf Hf O Hf O Hf O O Hf O O O W W Dy O O O Dy O O O O Dy O O O O O W O Dy O O W O", "tags": "00010110010111000001011011011100011010101001101101001010110000110101000111112111221121212222221222112111212122122211121211122221211211212212211211111111111111111111111111", "positions_angstrom": [[5.747, 2.725, 7.618], [1.735, 3.892, 5.649], [0.318, 4.396, 7.796], [6.253, 3.093, 9.074], [6.294, 5.914, 7.478], [4.885, 3.976, 11.522], [1.431, 3.88, 10.236], [0.259, 4.372, 6.168], [9.318, 0.576, 5.388], [8.379, 5.43, 12.234], [5.131, 6.697, 5.382], [9.65, 8.715, 11.052], [0.69, 4.969, 9.259], [10.426, 1.892, 12.594], [8.843, 1.992, 6.048], [10.344, 5.91, 5.765], [7.461, 5.685, 8.58], [9.013, 8.357, 6.028], [1.593, 8.544, 7.752], [6.675, 8.935, 10.988], [6.5, 4.325, 5.427], [5.61, 8.832, 9.786], [9.656, 10.003, 12.021], [5.953, 2.95, 6.029], [1.597, 7.961, 9.241], [6.643, 7.683, 12.058], [3.918, 0.04, 8.614], [9.883, 5.424, 10.134], [9.874, 5.816, 11.707], [4.226, 8.947, 8.977], [9.634, 3.344, 5.558], [9.035, 6.769, 6.23], [1.346, 0.962, 8.42], [1.859, 4.033, 11.825], [5.431, 2.497, 12.073], [6.416, 5.857, 5.849], [0.338, 8.643, 9.979], [2.049, 9.017, 6.269], [6.639, 1.737, 9.867], [10.226, 0.905, 8.451], [7.137, 6.323, 10.017], [4.352, 7.884, 7.721], [3.193, 3.701, 6.377], [1.556, 6.341, 9.173], [6.997, 6.143, 11.631], [0.735, 9.336, 5.412], [3.0, 8.41, 9.907], [5.86, 5.128, 12.086], [9.304, 1.963, 7.617], [6.532, 1.451, 11.463], [8.743, 6.346, 7.802], [9.842, 10.011, 7.724], [0.22, 7.025, 15.61], [4.4, 3.028, 5.464], [8.185, 8.847, 10.353], [3.531, 5.275, 6.858], [5.085, 3.854, 9.905], [3.4, 4.566, 11.769], [7.236, 1.981, 5.713], [2.794, 10.474, 6.376], [9.833, 9.723, 6.124], [7.792, 6.409, 5.274], [9.498, 1.061, 11.596], [0.589, 4.982, 12.437], [3.943, 6.858, 6.484], [9.763, 1.116, 10.0], [7.516, 4.09, 8.897], [9.924, 7.41, 11.988], [2.828, 7.73, 5.671], [3.059, 2.506, 7.5], [2.815, 0.906, 7.729], [6.348, 10.362, 11.722], [10.47, 2.258, 18.737], [5.738, 2.798, 21.078], [9.55, 8.126, 17.595], [7.209, 8.073, 19.077], [0.441, 5.655, 24.295], [2.352, 5.531, 20.854], [7.261, 0.487, 16.64], [0.377, 1.265, 20.634], [2.192, 8.319, 23.191], [7.44, 5.656, 24.295], [5.51, 9.973, 17.172], [7.503, 0.046, 18.77], [7.441, 6.908, 22.712], [2.162, 0.212, 20.913], [9.19, 8.319, 23.194], [5.641, 0.279, 20.563], [7.438, 4.184, 22.908], [5.687, 3.068, 23.198], [0.439, 9.434, 22.908], [9.189, 4.508, 24.723], [7.442, 0.403, 24.301], [7.438, 1.657, 22.72], [5.752, 1.954, 16.522], [0.44, 0.402, 24.302], [5.695, 9.756, 24.723], [2.19, 4.506, 24.725], [9.086, 3.863, 19.129], [2.105, 2.704, 20.894], [7.443, 9.437, 22.904], [3.93, 8.1, 19.078], [7.256, 6.837, 20.647], [0.196, 2.408, 15.572], [5.685, 1.7, 24.674], [7.734, 5.198, 19.635], [2.188, 6.948, 24.663], [0.696, 6.592, 20.676], [5.69, 6.951, 24.665], [3.939, 5.655, 24.294], [5.751, 4.121, 19.359], [3.937, 4.182, 22.905], [9.188, 9.754, 24.726], [9.192, 1.698, 24.674], [2.203, 9.265, 19.444], [9.233, 7.797, 20.836], [5.565, 9.36, 19.076], [2.187, 1.696, 24.676], [9.017, 9.239, 19.227], [5.687, 4.51, 24.72], [3.876, 1.465, 20.567], [4.228, 2.708, 19.012], [3.645, 0.123, 18.921], [2.188, 3.065, 23.2], [0.44, 6.907, 22.71], [3.94, 6.908, 22.71], [2.192, 9.753, 24.721], [0.575, 10.442, 14.304], [9.192, 6.949, 24.667], [0.384, 10.159, 19.226], [2.194, 8.078, 21.088], [0.44, 1.655, 22.718], [7.794, 2.101, 15.338], [1.557, 10.471, 16.836], [9.188, 3.067, 23.199], [4.007, 6.651, 20.542], [3.937, 1.656, 22.718], [5.693, 8.319, 23.191], [0.128, 4.977, 19.729], [3.942, 0.403, 24.301], [3.945, 9.435, 22.907], [9.212, 2.817, 20.991], [7.382, 1.396, 20.553], [0.44, 4.182, 22.908], [7.801, 4.564, 14.905], [3.045, 1.08, 14.758], [0.564, 1.458, 17.048], [6.462, 3.626, 15.754], [9.162, 3.113, 14.094], [4.148, 5.321, 18.989], [9.059, 0.206, 20.827], [7.816, 9.648, 15.379], [2.349, 4.103, 19.03], [8.05, 1.775, 12.048], [2.103, 2.436, 17.446], [5.114, 3.908, 14.737], [1.628, 5.47, 17.353], [3.838, 1.073, 16.877], [6.251, 4.48, 17.332], [7.4, 2.672, 18.989], [2.393, 0.12, 12.202], [1.033, 7.477, 18.871], [9.421, 0.474, 17.025], [1.776, 1.044, 13.494], [2.079, 2.856, 12.881], [9.831, 9.173, 15.576], [9.44, 5.114, 17.38], [5.677, 5.537, 20.91], [0.152, 6.451, 17.284], [5.632, 8.087, 21.077]]}, "structure_after_r2SCAN": {"cell_angstrom": [10.5, 10.5, 30.0], "elements": "O O O Si O Si O Si O O O Si Si O Si O Si O O Si O O O Si Si O O O Si Si O Si O Si O Si O Si O Si O O Si O Si O O O O Si O O O O O O O O O O Si O Si O Si O O O O O Si O O O O O Hf O Hf Hf Hf Hf O O O O Hf O O Hf O O Hf O O Hf O O Hf O O O Hf O O O O Hf O Hf Hf O O O Hf O Hf O Hf O Hf O O Hf O O O O O O O O O O Hf Hf O Hf O Hf O O Hf O O O W W Dy O O O Dy O O O O Dy O O O O O W O Dy O O W O", "tags": "00010110010111000001011011011100011010101001101101001010110000110101000111112111221121212222221222112111212122122211121211122221211211212212211211111111111111111111111111", "positions_angstrom": [[5.747, 2.725, 7.618], [1.735, 3.892, 5.649], [0.318, 4.396, 7.796], [6.24, 3.103, 9.077], [6.294, 5.914, 7.478], [4.88, 4.001, 11.522], [1.453, 3.908, 10.197], [0.259, 4.372, 6.168], [9.318, 0.576, 5.388], [8.419, 5.414, 12.198], [5.131, 6.697, 5.382], [9.625, 8.765, 11.023], [0.697, 4.995, 9.242], [10.356, 1.97, 12.557], [8.843, 1.992, 6.048], [10.344, 5.91, 5.765], [7.461, 5.685, 8.58], [9.013, 8.357, 6.028], [1.593, 8.544, 7.752], [6.673, 8.945, 10.977], [6.5, 4.325, 5.427], [5.604, 8.821, 9.784], [9.582, 10.036, 12.025], [5.953, 2.95, 6.029], [1.593, 7.992, 9.25], [6.692, 7.694, 12.052], [3.918, 0.04, 8.614], [9.88, 5.439, 10.099], [9.898, 5.858, 11.662], [4.225, 8.948, 8.976], [9.634, 3.344, 5.558], [9.035, 6.769, 6.23], [1.346, 0.962, 8.42], [1.879, 4.09, 11.781], [5.391, 2.505, 12.061], [6.416, 5.857, 5.849], [0.341, 8.7, 9.979], [2.049, 9.017, 6.269], [6.599, 1.733, 9.854], [10.226, 0.905, 8.451], [7.161, 6.343, 10.009], [4.352, 7.884, 7.721], [3.193, 3.701, 6.377], [1.546, 6.374, 9.171], [7.028, 6.154, 11.62], [0.735, 9.336, 5.412], [3.001, 8.422, 9.91], [5.902, 5.127, 12.048], [9.304, 1.963, 7.617], [6.484, 1.455, 11.45], [8.743, 6.346, 7.802], [9.842, 10.011, 7.724], [-0.127, 7.217, 15.319], [4.4, 3.028, 5.464], [8.171, 8.894, 10.307], [3.531, 5.275, 6.858], [5.077, 3.872, 9.899], [3.411, 4.631, 11.741], [7.236, 1.981, 5.713], [2.794, 10.474, 6.376], [9.833, 9.723, 6.124], [7.792, 6.409, 5.274], [9.449, 1.099, 11.583], [0.642, 5.076, 12.373], [3.943, 6.858, 6.484], [9.748, 1.112, 9.993], [7.516, 4.09, 8.897], [9.875, 7.448, 11.94], [2.828, 7.73, 5.671], [3.059, 2.506, 7.5], [2.815, 0.906, 7.729], [6.328, 10.366, 11.708], [10.086, 2.504, 18.468], [5.425, 3.157, 20.783], [9.229, 8.354, 17.311], [6.911, 8.4, 18.784], [0.131, 6.008, 24.0], [2.038, 5.883, 20.567], [6.976, 0.755, 16.361], [0.063, 1.576, 20.375], [1.882, 8.672, 22.895], [7.129, 6.009, 24.0], [5.236, 10.299, 16.924], [7.206, 0.384, 18.506], [7.131, 7.261, 22.416], [1.863, 0.56, 20.567], [8.88, 8.672, 22.898], [5.369, 0.628, 20.333], [7.128, 4.537, 22.612], [5.377, 3.421, 22.902], [0.129, 9.787, 22.612], [8.878, 4.861, 24.427], [7.131, 0.756, 24.006], [7.128, 2.01, 22.424], [5.526, 2.285, 16.308], [0.13, 0.755, 24.006], [5.384, 10.109, 24.427], [1.88, 4.859, 24.429], [8.781, 4.187, 18.846], [1.803, 3.052, 20.615], [7.132, 9.79, 22.608], [3.639, 8.43, 18.772], [6.957, 7.174, 20.353], [-0.04, 2.509, 15.412], [5.375, 2.053, 24.378], [7.437, 5.525, 19.361], [1.878, 7.301, 24.367], [0.394, 6.962, 20.371], [5.38, 7.304, 24.369], [3.628, 6.008, 23.998], [5.455, 4.471, 19.077], [3.626, 4.535, 22.609], [8.878, 10.107, 24.43], [8.881, 2.051, 24.378], [1.916, 9.622, 19.057], [8.936, 8.136, 20.529], [5.274, 9.698, 18.841], [1.877, 2.049, 24.38], [8.711, 9.565, 18.91], [5.377, 4.863, 24.424], [3.586, 1.809, 20.294], [3.937, 3.028, 18.704], [3.448, 0.44, 18.711], [1.878, 3.418, 22.904], [0.129, 7.26, 22.414], [3.63, 7.261, 22.414], [1.882, 10.106, 24.425], [0.442, 10.554, 14.304], [8.882, 7.302, 24.372], [0.057, 10.488, 18.963], [1.872, 8.445, 20.762], [0.13, 2.008, 22.422], [7.539, 2.362, 15.098], [1.437, 10.654, 16.853], [8.878, 3.42, 22.903], [3.687, 6.998, 20.245], [3.627, 2.01, 22.422], [5.382, 8.672, 22.895], [-0.176, 5.337, 19.416], [3.632, 0.756, 24.005], [3.634, 9.788, 22.611], [8.907, 3.158, 20.714], [7.093, 1.735, 20.275], [0.13, 4.535, 22.612], [7.594, 4.801, 14.695], [2.942, 1.159, 14.64], [0.305, 1.577, 16.913], [6.209, 3.921, 15.513], [8.988, 3.315, 13.944], [3.834, 5.643, 18.711], [8.746, 0.524, 20.558], [7.461, 9.941, 15.048], [2.043, 4.433, 18.769], [8.0, 1.814, 12.01], [1.763, 2.669, 17.284], [4.882, 4.195, 14.459], [1.344, 5.743, 17.048], [3.612, 1.431, 16.733], [5.952, 4.835, 17.047], [7.1, 3.01, 18.702], [2.208, 0.095, 12.146], [0.758, 7.79, 18.536], [9.149, 0.58, 16.778], [1.647, 1.086, 13.415], [2.053, 2.868, 12.771], [9.429, 9.312, 15.264], [9.145, 5.339, 17.082], [5.371, 5.895, 20.615], [-0.148, 6.692, 17.01], [5.328, 8.437, 20.777]]}, "notes_on_the_results": {"known_limit": "Where our DFT code holds a lanthanide's 4f shell in the core, it uses pslibrary's PAW files with an added f projector. That projector was set by agreement with VASP, so a repeat in VASP isn't wholly independent. "}, "run_times": ["melt and quench of 2 cells with the learned potential PET-MAD, 64 runs (170 atoms): 2,054 to 5,430 s each on 4 vCPUs (AMD EPYC, Intel Xeon).", "r²SCAN relaxation in our DFT code, 128 runs (170 atoms): 115 to 960 s each on 16 vCPUs (AMD EPYC, Intel Xeon).", "HSE06 single point in our DFT code, 4 runs (170 atoms): 704 to 1,156 s each on 16 vCPUs (AMD EPYC, Intel Xeon)."]}